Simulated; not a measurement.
{"formula": "Re2Al", "space_group": "I4/mmm", "property": "relaxed structure and ground state", "method": {"name": "PBE", "program": "VASP 6.6.1", "in_general": "The crystal is relaxed with density functional theory in VASP, a plane-wave PAW code, using PBE, a GGA functional, with spin. DFT starts from a learned potential's guess (PET-MAD or PET-OMat) where that lies near the starting structure, and from the starting structure too where the guess goes far. A few collinear magnetic orders are tried wherever a moment survives, and the relaxation keeps the starting symmetry unless such an order lowers it. All this is at 0 K, for perfectly ordered crystals, without zero-point energy, spin–orbit coupling, a Hubbard U or long-range dispersion forces. VASP gives the energies, forces and stresses, and our own optimiser moves the atoms and the cell, with the stress corrected for the finite cutoff."}, "values": {"volume_Å3_per_atom": 14.46, "density_g_per_cm3": 15.29, "formation_energy_eV_per_atom": -0.248, "band_gap_eV": 0.0, "magnetic_order": "none"}, "structure": {"cell": {"a": 2.999, "c": 9.646}, "sites": [["Re", "4e", 0, 0, 0.3309], ["Al", "2a", 0, 0, 0]], "relaxed_in": "PBE", "starting_structure": "a calculated one from the Materials Project", "before_relaxation": {"space_group": "I4/mmm", "cell": {"a": 2.994, "c": 9.54}, "sites": [["Re", "4e", 0, 0, 0.331], ["Al", "2a", 0, 0, 0]]}}, "notes_on_the_results": {"notes": ["Relaxed Re₂Al: space group I4/mmm, 3 atoms in the primitive cell, 14.46 Å³ per atom, 15.29 g/cm³", "Neighbours: Re has 9 Re (4 at 2.63, 4 at 3.00 and 1 at 3.26 Å) and 4 Al at 2.68 Å [1 more Al at 3.19 Å]. Al has 8 Re at 2.68 Å and 4 Al at 3.00 Å.", "Formation energy: −0.248 eV per atom, from hcp Re (space group P6_3/mmc) and fcc Al (space group Fm-3m).", "Magnetism: no moments. No lower state came from starting with parallel or opposed spins.", "Band gap (PBE): none, so it is a metal. The density of states at the Fermi level, averaged over about 0.1 eV, is 0.48 per eV per atom."]}, "run_times": {"this_calculation": ["VASP, PBE single point, 8 runs (light settings): from 6 s (3 atoms, 512 k-points) to 43 s (6 atoms, 256 k-points, spin-polarised) on 16 vCPUs, summing to 2.8 min.", "The learned potential PET-OMat, finite-difference Hessian to precondition DFT's relaxation, 2 runs (3 atoms): 7 s each on 4 vCPUs (Intel Xeon).", "VASP, PBE relaxation, 2 runs (3 atoms): 23 s (2,700 k-points, 2 steps) and 43 s (512 k-points, 4 steps) on 16 vCPUs.", "VASP, PBE single point with band energies (3 atoms, 972 k-points, bands at 256 k-points): 28 s on 16 vCPUs (AMD EPYC).", "Together these used 70 vCPU-minutes."]}}